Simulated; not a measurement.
{"formula": "LuNiO3", "space_group": "Imma", "property": "magnetic ground state among collinear orders", "method": {"name": "r²SCAN", "program": "dft", "known_error": "On oxides and halides that come out as metals without a U in our tests, it told rightly whether a magnet has a net moment or is an antiferromagnet in 25 of 44, and gave moments to 32 of 38 that have no magnetic order. Its competing phases and elements may have used any of our builds. Put on one zero, their energies agreed within 0.13 meV per atom in nine of ten, but about one magnetic run in fifty ended in another state."}, "notes": ["The moments are spins alone, and a site's is that within a sphere whose radius is about 0.4 of its atom's shortest bond.", "The polarisation is averaged over about 0.1 eV.", "Without a U, r²SCAN can turn an insulating oxide or halide with moments into a metal.", "r²SCAN can give a metal moments that are too large, or that the real one lacks, and can choose the wrong order."], "caution": "Some of these results are doubtful; see the notes after them.", "structure": {"cell": {"a": 5.167, "b": 7.578, "c": 5.242}, "sites": [["Lu", "4e", 0, 0.25, 0.4772], ["Ni", "4a", 0, 0, 0], ["O", "4e", 0, 0.25, 0.8916], ["O", "8g", 0.25, 0.0643, 0.25]], "relaxed_in": "r²SCAN", "starting_structure": "a calculated one from the Open Quantum Materials Database"}, "values": {"magnetic_order": "ferromagnetic", "kind_of_order_is_decided_in_this_method": true, "net_moment_μB_per_formula_unit": 1.0, "magnetisation_T": 0.23, "site_moments_μB": {"Ni": 0.95}, "spin_polarisation_at_fermi_level_percent": 100, "whole_band_gap_of_the_insulating_spin_eV": 1.46, "list_of_orders": [{"order": "parallel spins", "energy_meV_per_magnetic_atom": 0}, {"order": "spins opposed in none of the Ni–Ni pairs at 3.68 Å, half at 3.79 Å and none at 5.17 Å", "energy_meV_per_magnetic_atom": 10.4}, {"order": "spins opposed in none of the Ni–Ni pairs at 3.68 Å, all at 3.79 Å and none at 5.17 Å", "energy_meV_per_magnetic_atom": 57}, {"order": "spins opposed in half of the Ni–Ni pairs at 3.68 Å, half at 3.79 Å and none at 5.17 Å", "energy_meV_per_magnetic_atom": 72}, {"order": "spins opposed in all of the Ni–Ni pairs at 3.68 Å, all at 3.79 Å and none at 5.17 Å (0.4 μB on Ni)", "energy_meV_per_magnetic_atom": 229}]}, "measured": ["Measured on LuNiO3 (monoclinic P21/n, P21/c): ordered moment 0.7 μB (for Ni, smaller-moment Ni site, charge-ordered)."], "ground_state": {"method": "r²SCAN", "program": "dft", "energy_above_hull_meV_per_atom": 73}, "notes_on_the_results": {"notes": ["By their coarse meshes of k-points, the list's energies can be several meV off.", "The crystal's relaxation began in space group R-3c with 10 atoms in the primitive cell, and didn't keep that symmetry.", "The crystal lies 73 meV per atom above another structure of this formula, one from the Materials Project in space group Pnma.", "The pairs that O bridges at over 140° are Ni–O–Ni at 3.68 Å (150°) and 3.79 Å (147°).", "This is the lowest state found from 24 collinear starts. The list's distances and energies, per Ni, are from rougher runs with fewer k-points, on one structure close to the final one. With the two compared states relaxed and with the full k-points, the best other state lies 13.2 meV per Ni higher. The list leaves out further states, from +75 up.", "Parallel spins gain 39 meV per Ni by a distortion that changes the crystal's symmetry, to which an opposed order led, and the comparison allows for that.", "It is a half-metal, with its gap in the minority spin."]}}